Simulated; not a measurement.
{"formula": "Ni3Sn2V(PO4)6", "space_group": "R3", "property": "orbital make-up of the electronic states", "method": {"name": "r²SCAN+U (U = 2.4 eV on Ni and 1 eV on V), with Löwdin's projections of the states", "program": "our DFT code", "known_error": "In our tests on eleven compounds of Cr to Ni, VASP's U, which acts on other orbitals than our DFT code's, gave the d states 1 to 9 points more of the valence edge, in one made the lowest empty state another band's, and moved the d states' centre up by up to 0.4 eV and the anion's p down by up to 0.6 in the five where those were compared, while another choice of orbitals often changes a share by 10 to 60% of itself."}, "notes": ["Our DFT code projects the states on free atoms' orbitals, made orthogonal by Löwdin's method, and our own script averages over energy, so counts and shares are approximate.", "A shell's centre is the mean energy of the middle 80% of its filled states, over all its element's atoms, and its marks are the means around their 10% and 90% points. Its count includes its share of the bonds, so a formally empty shell has one too.", "What a shell has below the lowest energy that is counted, as in the 2s bands of N, O and F, is left out, so its count can be short.", "Energies are from the valence-band top, and states are counted down to −12 eV, or −17 for Sn 5s. A shell may have gaps between its marks, so its centre is a mean and needn't be a level. Weight in a distant band can pull a mark far out, and the centre too.", "The U lowers the filled states of the shell that it acts on and raises the empty ones, so these figures depend on its size.", "The shares of the highest filled and the lowest empty state are means over any states that are degenerate with them. Those within 0.3 eV can differ, since a flatter band nearby can outweigh that state.", "The rest of the states lies in shells that aren't named, such as most elements' outer s, or in no orbital, as between the atoms. Most metals' empty p shells aren't projected on, so their neighbours' counts and shares take in part of that weight.", "These states are calculated without spin–orbit coupling, which would split Sn 5p.", "The remaining notes are on the crystal's structure and ground state.", "In our tests on oxides, the gap in r²SCAN with a U missed measured ones by 0.5 eV on average, and was about as often too wide as too narrow.", "r²SCAN+U can choose the wrong magnetic order, or give one to a crystal that really has none."], "caution": "The crystal's structure or ground state is in some doubt; see the notes after the results.", "values": {"filled_shells": {"Ni 3d": {"electrons_per_atom": 8.2, "centre_eV": -2.29, "lower_mark_eV": -5.3, "upper_mark_eV": -0.6}, "Sn 5s": {"electrons_per_atom": 0.7, "centre_eV": -8.68, "lower_mark_eV": -10.8, "upper_mark_eV": -4.1}, "Sn 5p": {"electrons_per_atom": 0.9, "centre_eV": -6.51, "lower_mark_eV": -9.7, "upper_mark_eV": -3.1}, "V 3d": {"electrons_per_atom": 2.9, "centre_eV": -3.54, "lower_mark_eV": -7.7, "upper_mark_eV": 0.0}, "P 3p": {"electrons_per_atom": 1.1, "centre_eV": -5.74, "lower_mark_eV": -8.0, "upper_mark_eV": -2.4}, "O 2p": {"electrons_per_atom": 5.0, "centre_eV": -3.66, "lower_mark_eV": -7.5, "upper_mark_eV": -0.9}}, "shares_within_0.3_eV_of_the_valence_band_top_percent": {"O 2p": 57, "Ni 3d": 26, "V 3d": 15, "the rest": 2}, "shares_within_0.3_eV_of_the_conduction_band_bottom_percent": {"V 3d": 72, "O 2p": 23, "P 3p": 1, "the rest": 3}, "shares_of_the_highest_filled_state_percent": {"V 3d": 49, "O 2p": 41, "Ni 3d": 6, "the rest": 3}, "shares_of_the_lowest_empty_state_percent": {"V 3d": 72, "O 2p": 22, "P 3p": 1, "Sn 5p": 1, "the rest": 3}, "other_spins_edge_below_the_valence_band_top_eV": 0.13, "other_spins_edge_above_the_conduction_band_bottom_eV": 0.84, "top_and_bottom_have_opposite_spins": false}, "structure": {"cell": {"a": 8.607, "c": 20.21}, "sites": [["Ni", "3a", 0, 0, 0], ["Ni", "3a", 0, 0, 0.2052], ["Ni", "3a", 0, 0, 0.4983], ["Sn", "3a", 0, 0, 0.3544], ["Sn", "3a", 0, 0, 0.8533], ["V", "3a", 0, 0, 0.7033], ["P", "9b", -0.0011, 0.7035, 0.1017], ["P", "9b", 0.0378, 0.3696, 0.2672], ["O", "9b", -0.0042, 0.7891, 0.1654], ["O", "9b", 0.0043, 0.8357, 0.7756], ["O", "9b", 0.0144, 0.1977, 0.6626], ["O", "9b", 0.0136, 0.1817, 0.2835], ["O", "9b", 0.1339, 0.6793, 0.7058], ["O", "9b", 0.1374, 0.4539, 0.2058], ["O", "9b", 0.1606, 0.6687, 0.092], ["O", "9b", 0.1636, 0.4888, 0.5918]], "relaxed_in": "r²SCAN+U (U = 2.4 eV on Ni and 1 eV on V)", "starting_structure": "a calculated one from the Materials Project"}, "ground_state": {"method": "r²SCAN+U", "program": "our DFT code", "energy_above_hull_meV_per_atom": 107, "magnetic_order": "ferrimagnetic"}, "notes_on_the_results": {"notes": ["The remaining notes are on the crystal's structure and ground state.", "The electrons with a U may settle in several states, and this is the lowest that a search found in this cell."]}, "run_times": {"this_property": ["Our DFT code, r²SCAN+U single point with density of states (36 atoms, 4×4×4 k-mesh, 8×8×8 k-mesh for the density of states, spin-polarised): 3.9 min on 16 vCPUs (AMD EPYC)."]}}